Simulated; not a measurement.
{"formula": "Ce4PuN5", "space_group": "I4/mmm", "property": "band gap", "method": {"name": "HSE06, without phonons or spin–orbit coupling", "program": "dft", "known_error": "In our tests HSE06 left no gap in two magnets that are measured to have one of about 1 eV or more."}, "notes": ["The calculation keeps the crystal's symmetry, so it could miss a gap that needs orbitals or charges to order, or atoms to pair.", "The remaining notes are on the crystal's structure and ground state.", "r²SCAN leaves the 4f electron of trivalent Ce at the Fermi level, which can make an insulator a metal. A partly filled 4f shell has several states in r²SCAN, and a calculation can end in one that is up to 0.1 eV per atom above the lowest.", "A partly filled 5f shell has several states in r²SCAN, and a calculation can end in one that is up to 0.1 eV per atom above the lowest, with another gap and another ranking of the magnetic orders. In our tests, r²SCAN's volumes for metals with moments on plutonium ran from 6% too small to 10% too large.", "The ground state's moments on plutonium are the spins alone, without the orbital moments that spin–orbit coupling brings. The real moments on plutonium, and their order, may be quite different, and in many such metals they vanish.", "DFT can miss strong correlation in the 5f bands of plutonium, so the real states at the Fermi level may be quite different.", "r²SCAN can give a metal moments that are too large, or that the real one lacks, and can choose the wrong order."], "caution": "The crystal's structure or ground state is in some doubt; see the notes after the results.", "values": {"band_gap_eV": 0.0}, "structure": {"cell": {"a": 3.568, "c": 25.267}, "sites": [["Ce", "4e", 0, 0, 0.1995], ["Ce", "4e", 0, 0, 0.401], ["Pu", "2a", 0, 0, 0], ["N", "2b", 0, 0, 0.5], ["N", "4e", 0, 0, 0.0993], ["N", "4e", 0, 0, 0.3008]], "relaxed_in": "r²SCAN", "starting_structure": "a calculated one, made by putting other elements into a structure from the Materials Project or the Crystallography Open Database and relaxing it with the learned potential PET-OMat"}, "ground_state": {"method": "r²SCAN", "program": "dft", "energy_above_hull_meV_per_atom": 16, "band_gap_eV": 0.0, "band_gap_with_spin_orbit_eV": 0.0, "magnetic_order": "ferromagnetic", "kind_of_order_is_decided_in_this_method": false}, "notes_on_the_results": {"notes": ["Neither spin has a gap at the Fermi level in HSE06.", "The remaining notes are on the crystal's structure and ground state.", "The magnetic order is undecided, since the lowest states are too close to rank with confidence."]}, "run_times": {"this_property": ["HSE06 single point with band energies, unfinished (10 atoms, 144 k-points, bands at 10 k-points, spin-polarised): 5.0 h on 16 vCPUs (Intel Xeon).", "PBEsol+U single point, 5 runs (10 atoms, 25 k-points, spin-polarised): 4 to 8 s each on 4 vCPUs (AMD EPYC), summing to 35 s.", "PBEsol+U search for the lowest filling of the orbitals (10 atoms, 25 k-points, spin-polarised, light settings): 32 s on 4 vCPUs (AMD EPYC).", "HSE06 single point with band energies (10 atoms, 144 k-points, bands at 10 k-points, spin-polarised): 4.4 h on 16 vCPUs (Intel Xeon).", "HSE06 single point with band energies, with its SCF unconverged, 4 runs (10 atoms, 144 k-points, bands at 10 k-points, spin-polarised): 97 s to 3.5 min each on 16 vCPUs (Intel Xeon), summing to 10 min.", "Together these used 153 vCPU-hours."]}}